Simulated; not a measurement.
{"formula": "Cs2HgZn3F12", "space_group": "C2/m", "property": "Bader charges", "method": {"name": "r²SCAN, with Bader's analysis of the density", "program": "our DFT code", "known_error": "In our tests on over 100 crystals, our DFT code's and VASP's mean charges of an element differed by 0.01 e in the median, and by about 0.3 e at most, in perchlorates, where our DFT code's match a calculation with all the electrons."}, "notes": ["Sites are numbered by element in the order of the structure's list, and are given only where an element's atoms differ by 0.05 e or more.", "A Bader charge is not an oxidation state: in a salt it's usually smaller, and in an alloy it also counts how the atoms share the space.", "Our own script averages the atoms' charges, and gives any maximum of the density on a bond between two like atoms of a non-metal or metalloid to those atoms.", "Electrons between the atoms, as in an electride, count as an atom's unless the density has a maximum there.", "The values leave out spin–orbit coupling.", "The remaining notes are on the crystal's structure and ground state.", "Without a U, r²SCAN can turn an insulating oxide or halide with moments into a metal.", "r²SCAN can give a metal moments that are too large, or that the real one lacks, and can choose the wrong order."], "caution": "The crystal's structure or ground state is in some doubt; see the notes after the results.", "values": {"mean_charges_e": {"Cs": 0.95, "Hg": 1.6, "Zn": 1.63, "F": -0.7}, "charges_of_unlike_sites_e": {"F1": -0.64, "F2": -0.73, "F3": -0.73, "F4": -0.69}, "mean_basin_volumes_Å3": {"Cs": 37.8, "Hg": 15.8, "Zn": 7.8, "F": 14.8}}, "structure": {"cell": {"a": 12.735, "b": 7.389, "c": 7.521, "beta": 124.08}, "sites": [["Cs", "4i", 0.3958, 0, 0.1643], ["Hg", "2a", 0, 0, 0], ["Zn", "2c", 0, 0, 0.5], ["Zn", "4f", 0.25, 0.25, 0.5], ["F", "4i", 0.0854, 0, 0.8307], ["F", "4i", 0.3015, 0, 0.5123], ["F", "8j", 0.1161, 0.19, 0.5436], ["F", "8j", 0.1262, 0.2315, 0.1822]], "relaxed_in": "r²SCAN", "starting_structure": "a calculated one from the Alexandria database"}, "ground_state": {"method": "r²SCAN", "program": "our DFT code", "energy_above_hull_meV_per_atom": 5, "magnetic_order": "antiferromagnetic", "kind_of_order_is_decided_in_this_method": false}, "notes_on_the_results": {"notes": ["The remaining notes are on the crystal's structure and ground state.", "The crystal's relaxation began in space group R-3m with 18 atoms in the primitive cell, and didn't keep that symmetry.", "The magnetic order is undecided, since the lowest states are too close to rank with confidence.", "Against the structure on which the magnetic orders were first compared, the lowest one's relaxation shifts atoms by up to 0.14 Å.", "The ground state's Fermi level lies about 0.4 eV below a gap of about 4.0 eV, with 4 holes between them for every 36 atoms."]}, "run_times": {"this_property": ["Our DFT code, r²SCAN single point with Bader charges (36 atoms, 256 k-points, spin-polarised): 4.3 min on 16 vCPUs (Intel Xeon)."]}}